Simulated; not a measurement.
{"series": "The residual resistivity of Al3Zr (L12) as it loses its order", "what_changes": "the long-range chemical order, and lastly the lattice", "about": "These values are gathered from the members' own records, and the series may have further members that aren't given here. A pair of members is compared in the methods that have both. The methods disagree on it if two put it in opposite orders, each by more than any stated margin, and it's otherwise too close to tell if one is within that margin. Signs are counted likewise. A percentage is null where the mean size is within the margin. Agreement between methods doesn't show that they're right.", "quantities": [{"quantity": "the residual resistivity, in µΩ·cm", "methods_and_checks": ["The Kubo–Greenwood formula on plane-wave DFT in VASP, with our own extrapolation from an added scattering rate η to none, in three random supercells of about 200 sites, with their atoms at rest after relaxations by a learned potential and then PBEsol. The cells' scatter leaves a value unsure by several per cent or more, in all the methods alike, so close members' order is unsure. We didn't calculate whether a crystal would hold so much disorder. We compared about 680 of our results with about 3 defects for each 100 sites, in PBEsol, with the dilute limit by another method and program, which they needn't match exactly. In hosts with ample carriers, about 530 defects with no spin gave a median of 0.99 times that limit, with four fifths between 0.78 and 1.22 times, and all between 0.3 and 2.5. Another 70 weak scatterers, whose limit is under 5 µΩ·cm, gave 0.8 to 2.3 times, and 34 that were run with spin 0.2 to 1.9. In semimetals and other hosts with few carriers, 46 gave 0.1 to 3.3 times. That leaves out the cases that we call unresolved and ten whose guests lay in another place, and no larger amount was compared. The functionals share these errors, so their spread is no bound on them. This method narrowly passed its lab check on crystals. r²SCAN (or PBEsol, for three with moments) was off by a factor of 1.32 on average, where our limit for passing is 1.35, against the measured residual resistivities of 21 crystals with 2 to 26% of vacancies or solutes. It gave 0.6 to 1.3 times the measured value, but 3.5 times for one nitride whose perfect crystal is unstable. It put in the right order all ten pairs that differ only in amount, and whose measured values differ by over 20%. None had interstitials or exchanged atoms, and none was of NiAl, TiN, Ru, Mo, Rh or Ir."], "members": [{"member": "an order of 0.74", "r²SCAN": 107.0, "PBEsol": 107.0, "LDA": 108.0}, {"member": "an order of 0.00", "note": "In the relaxation up to 64% of a cell's atoms on sites moved by over 0.6 Å, so the lattice has partly rebuilt itself, and the name says only how it began. A cell changed its shape by 26%, which a film's surroundings might not allow.", "r²SCAN": 152.0, "PBEsol": 148.0, "LDA": 147.0}], "agreement": {"margin": 2.0, "all methods": {"on_each_member's_sign": {"agree": 2, "disagree": 0}, "on_each_pair's_order": {"agree": 1, "disagree": 0}}, "PBEsol against r²SCAN": {"on_each_member's_sign": {"agree": 2, "disagree": 0}, "on_each_pair's_order": {"agree": 1, "disagree": 0}, "mean_difference": -2.0, "mean_absolute_difference_as_percent_of_the_mean_size": 1.5, "mean_absolute_difference_in_changes_between_members_as_percent_of_their_mean_size": 8.9}, "LDA against r²SCAN": {"on_each_member's_sign": {"agree": 2, "disagree": 0}, "on_each_pair's_order": {"agree": 1, "disagree": 0}, "mean_difference": -2.0, "mean_absolute_difference_as_percent_of_the_mean_size": 2.3, "mean_absolute_difference_in_changes_between_members_as_percent_of_their_mean_size": 13.3}}}]}